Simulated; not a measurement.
{"formula": "CaMgSi2O6", "space_group": "C2/c", "property": "spin–orbit splittings at the band edges", "method": {"name": "r²SCAN with spin–orbit coupling", "program": "dft", "known_error": "In our tests on 11 semiconductors with no atom heavier than tellurium, r²SCAN's split-off energies were typically 5% under the measured ones (in Carrier and Wei, arXiv:cond-mat/0403409), while its gaps are usually too narrow, and its spin splittings have had only one test against measurement (Sakano et al., arXiv:1205.3005)."}, "notes": ["The bands, and so the gap, were made self-consistent with spin–orbit coupling, with no atom moved.", "The crystal has an inversion, which with time reversal keeps every level twofold, so no band's spins are split.", "Coordinates of k are in the reciprocal axes of the conventional cell.", "The remaining notes are on the crystal's structure and ground state.", "A crystal with this formula and space group has been made, but this one began from another, predicted structure, and needn't have the same arrangement of atoms.", "The gap in r²SCAN is typically 20 to 30% too narrow, by our tests."], "values": {"r²SCAN_gap_without_the_coupling_eV": 5.25, "r²SCAN_gap_with_the_coupling_eV": 5.25, "valence_top_at": "near k = (0, 0.58, 0)", "conduction_bottom_at": "Γ", "valence_spin_splitting_meV": 0, "valence_spin_splitting_coefficient_α_eV_Å": 0, "conduction_spin_splitting_meV": 0, "conduction_spin_splitting_coefficient_α_eV_Å": 0}, "structure": {"cell": {"a": 10.279, "b": 9.494, "c": 5.51, "beta": 112.22}, "sites": [["Ca", "4e", 0, 0.1065, 0.25], ["Mg", "4e", 0, 0.7484, 0.25], ["Si", "8f", 0.2044, 0.4161, 0.1759], ["O", "8f", 0.1148, 0.274, 0.1232], ["O", "8f", 0.1262, 0.0996, 0.6934], ["O", "8f", 0.1588, 0.4813, 0.8741]], "relaxed_in": "r²SCAN", "starting_structure": "a calculated one from the Alexandria database"}, "ground_state": {"method": "r²SCAN", "program": "dft", "energy_above_hull_meV_per_atom": 80, "magnetic_order": "none"}, "notes_on_the_results": {"notes": ["Without the coupling, neither edge is a threefold level that lies clear of the other bands, so no split-off energy is given.", "The remaining notes are on the crystal's structure and ground state.", "The crystal lies 80 meV per atom above another structure of this formula, a measured one (COD 1000007) in space group C2/c too but with its atoms arranged differently."]}, "run_times": {"this_property": ["r²SCAN+SOC single point with band energies (20 atoms, 36 k-points, with a search for the band edges over many further k-points): 11 s on 16 vCPUs (AMD EPYC)."]}}